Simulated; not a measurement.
{"material": "amorphous La₀.₉Sn₀.₁O₁.₅₅ on GaN", "family": "amorphous insulators on GaN and silicon carbide", "design": {"channel": "GaN", "host": "La", "guest": "Sn", "share": 0.1, "nitrogen": 0}, "what": "one cell of amorphous La₀.₉Sn₀.₁O₁.₅₅", "formula": "La32Sn4O56", "method": "Quenched from the melt with the learned potential PET-MAD, which also gave the vibrations, and relaxed with its cell in r²SCAN (our DFT code). The gap with vibrations is from one snapshot, so its difference from the gap at rest is noisy. A gap is at Γ. It passes over one filled level for every 20 anions, and up to as many empty ones that are spread over fewer than ten atoms. The optical permittivity is from r²SCAN in VASP.", "check_against_measurements": {"summary": "Barriers for holes were compared with 18 photoemission values from three groups, mostly of simple oxides on GaN. A change of insulator within one group's values was 0.63 eV off, against 1.03 eV for predicting no change, but among the metal oxides alone it was hardly better than predicting no change. Barriers for electrons failed the same check (1.6 eV off, no better than no change), and oxynitrides, the interface's own dipole and the other properties are unchecked.", "properties": {"barrier for holes": {"bar": "missed, with an error in a change of 0.63 eV, where 0.5 was allowed and predicting no change gives 1.03", "least_change_taken_as_resolved": "0.65 eV"}}, "failed": {"barrier for electrons": "an error in a change of 1.63 eV, against a bar of 0.50 and 1.60 for predicting no change"}}, "known_limit": "Against 12 measured cases on GaN and SiC, ten of this method's conduction edges were within about 0.8 eV, as often high as low. MgO's was about 3 eV too low, and that of an oxide of Al and Ti 1.5 eV too high. So a change in the barrier for electrons between insulators was no better than predicting none.", "caveats": ["By our own rule, a cell is partly crystallised if its cations' strongest Bragg peak is over half a perfect crystal's. Glassy ones have 0.15 to 0.4 of it, and some lie between.", "The hybrid's gaps of these glasses can miss those of real films by about 2 eV either way. Silica's is 9.9 eV against a measured 8.9 (Afanas'ev and Stesmans, 2000), and MgO's barriers on GaN are 2.3 eV for holes and 0.1 for electrons, against a measured 1.2 and 2.8 (Supardan and colleagues, 2019)."], "quench_ps": 13.8, "partly_crystallised": true, "density_g_cm3": 6.197, "optical_permittivity_zz": 4.246, "gap_ev": {"r2scan": 3.359, "hse06": 4.325, "dielectric_dependent_pbe0": 4.933, "dielectric_dependent_pbe0_with_vibrations": 4.588}, "cations": {"La": {"anions_around": 6.281, "median_bond_angstrom": 2.467}, "Sn": {"anions_around": 5.0, "median_bond_angstrom": 2.033}}, "largest_force_left_ev_angstrom": 0.028, "structure_from_learned_potential": {"lattice_angstrom": [[11.54, 0.0, 0.0], [0.0, 11.54, 0.0], [0.0, 0.0, 11.54]], "sites_fractional": [["O", 0.0794, 0.4788, 0.3748], ["La", 0.8524, 0.5644, 0.631], ["O", 0.3508, 0.0682, 0.5609], ["O", 0.2312, 0.8549, 0.5247], ["La", 0.6847, 0.8976, 0.7199], ["Sn", 0.728, 0.235, 0.699], ["O", 0.6905, 0.9527, 0.3475], ["O", 0.4936, 0.7757, 0.0827], ["La", 0.0088, 0.8745, 0.6199], ["Sn", 0.0457, 0.1516, 0.7212], ["La", 0.4727, 0.5936, 0.2026], ["La", 0.3397, 0.2433, 0.664], ["O", 1.0, 0.9075, 0.406], ["O", 0.5038, 0.5094, 0.9059], ["La", 0.6575, 0.4101, 0.0003], ["La", 0.4793, 0.7218, 0.8922], ["O", 0.938, 0.5844, 0.8136], ["La", 0.2217, 0.1198, 0.9727], ["O", 0.0076, 0.457, 0.63], ["O", 0.9119, 0.0801, 0.2265], ["O", 0.8227, 0.5246, 0.0255], ["O", 0.815, 0.2754, 0.0241], ["La", 0.5196, 0.4912, 0.6885], ["O", 0.3953, 0.7053, 0.711], ["O", 0.5571, 0.5915, 0.5157], ["La", 0.2776, 0.4314, 0.41], ["La", 0.1468, 0.5901, 0.1203], ["O", 0.3325, 0.4336, 0.76], ["O", 0.924, 0.8812, 0.8255], ["Sn", 0.3302, 0.4512, 0.9328], ["O", 0.722, 0.3927, 0.6151], ["La", 0.6367, 0.8915, 0.1617], ["La", 0.8683, 0.5124, 0.2426], ["O", 0.2111, 0.1141, 0.1735], ["La", 0.2076, 0.0218, 0.4019], ["O", 0.4314, 0.4084, 0.2895], ["O", 0.1592, 0.4971, 0.9164], ["La", 0.8766, 0.0925, 0.9446], ["O", 0.2576, 0.9023, 0.9425], ["O", 0.5824, 0.2083, 0.3304], ["O", 0.0492, 0.2231, 0.9839], ["O", 0.5331, 0.7485, 0.3185], ["La", 0.1143, 0.6926, 0.4045], ["La", 0.532, 0.0486, 0.4565], ["O", 0.1788, 0.8571, 0.2589], ["O", 0.8686, 0.3093, 0.3215], ["O", 0.7911, 0.5712, 0.4257], ["O", 0.0465, 0.7358, 0.0175], ["O", 0.6581, 0.4697, 0.212], ["La", 0.6175, 0.4017, 0.4112], ["O", 0.3244, 0.3052, 0.0205], ["La", 0.0501, 0.2378, 0.1964], ["La", 0.9702, 0.4048, 0.928], ["O", 0.2532, 0.5828, 0.5398], ["O", 0.3548, 0.113, 0.8115], ["O", 0.9981, 0.6723, 0.2434], ["O", 0.8094, 0.8647, 0.5651], ["O", 0.5711, 0.2516, 0.0782], ["O", 0.7214, 0.0844, 0.8011], ["La", 0.7343, 0.1968, 0.1948], ["La", 0.8408, 0.7041, 0.9416], ["O", 0.393, 0.0154, 0.313], ["O", 0.4257, 0.0555, 0.0672], ["La", 0.3325, 0.8999, 0.1464], ["La", 0.6902, 0.7489, 0.4372], ["La", 0.0088, 0.3281, 0.4867], ["La", 0.4116, 0.2152, 0.1999], ["O", 0.0403, 0.9827, 0.0154], ["La", 0.9827, 0.876, 0.1927], ["O", 0.5127, 0.9181, 0.8253], ["O", 0.1463, 0.2695, 0.6469], ["O", 0.707, 0.0417, 0.0499], ["La", 0.8511, 0.0416, 0.4298], ["O", 0.0113, 0.6864, 0.5797], ["O", 0.0287, 0.431, 0.1262], ["La", 0.5429, 0.1138, 0.9184], ["O", 0.8952, 0.2481, 0.7625], ["O", 0.7973, 0.7923, 0.1291], ["O", 0.5459, 0.8679, 0.5622], ["O", 0.4541, 0.3622, 0.543], ["O", 0.1516, 0.8009, 0.7559], ["La", 0.151, 0.5836, 0.714], ["O", 0.6751, 0.7107, 0.8146], ["O", 0.9914, 0.1019, 0.5622], ["La", 0.3979, 0.7235, 0.4969], ["O", 0.1692, 0.2427, 0.3804], ["O", 0.7001, 0.1323, 0.5622], ["Sn", 0.09, 0.8577, 0.906], ["O", 0.2943, 0.6165, 0.3006], ["O", 0.3387, 0.5894, 0.0416], ["La", 0.3382, 0.9192, 0.7158], ["O", 0.5988, 0.2964, 0.801]]}, "structure_after_r2scan": {"lattice_angstrom": [[11.652, 0.001, -0.235], [0.001, 11.18, -0.059], [-0.235, -0.059, 11.968]], "sites_fractional": [["O", 0.085, 0.487, 0.34], ["La", 0.8533, 0.5464, 0.6304], ["O", 0.3543, 0.0702, 0.5579], ["O", 0.2314, 0.8455, 0.5237], ["La", 0.6652, 0.8908, 0.73], ["Sn", 0.7023, 0.2417, 0.7068], ["O", 0.7096, 0.95, 0.3641], ["O", 0.4812, 0.781, 0.0954], ["La", 0.9807, 0.8523, 0.6516], ["Sn", 0.9907, 0.2159, 0.6827], ["La", 0.472, 0.6039, 0.2065], ["La", 0.2944, 0.2433, 0.6483], ["O", 0.9715, 0.891, 0.4523], ["O", 0.4887, 0.5261, 0.901], ["La", 0.6545, 0.432, 0.9849], ["La", 0.4651, 0.7407, 0.9096], ["O", 0.9094, 0.5672, 0.8152], ["La", 0.2269, 0.137, 0.939], ["O", 0.9672, 0.3695, 0.6007], ["O", 0.9505, 0.1245, 0.3022], ["O", 0.8487, 0.5109, 0.0343], ["O", 0.908, 0.239, 0.0486], ["La", 0.4992, 0.4864, 0.6799], ["O", 0.38, 0.7001, 0.7173], ["O", 0.5444, 0.5861, 0.5088], ["La", 0.2924, 0.4259, 0.3968], ["La", 0.1481, 0.5795, 0.1444], ["O", 0.3209, 0.4225, 0.7564], ["O", 0.9316, 0.8779, 0.8566], ["Sn", 0.3293, 0.4523, 0.9283], ["O", 0.6927, 0.4004, 0.6197], ["La", 0.6377, 0.8922, 0.1731], ["La", 0.8353, 0.5572, 0.2314], ["O", 0.2651, 0.1252, 0.1276], ["La", 0.1996, 0.0342, 0.4194], ["O", 0.4523, 0.4084, 0.2956], ["O", 0.1679, 0.5162, 0.8967], ["La", 0.8723, 0.0813, 0.9271], ["O", 0.2665, 0.913, 0.9587], ["O", 0.6049, 0.2016, 0.3186], ["O", 0.0906, 0.2311, 0.8195], ["O", 0.5267, 0.7703, 0.3266], ["La", 0.1044, 0.6968, 0.4193], ["La", 0.5278, 0.0569, 0.4541], ["O", 0.1542, 0.9139, 0.2616], ["O", 0.8224, 0.3503, 0.3192], ["O", 0.7778, 0.5721, 0.4249], ["O", 0.0507, 0.7493, 0.0377], ["O", 0.6446, 0.5055, 0.1662], ["La", 0.6312, 0.3955, 0.4169], ["O", 0.371, 0.2905, 0.9843], ["La", 0.0856, 0.1993, 0.1688], ["La", 0.987, 0.4056, 0.9264], ["O", 0.2605, 0.5675, 0.5345], ["O", 0.3421, 0.1146, 0.7917], ["O", 0.9997, 0.6923, 0.2517], ["O", 0.7934, 0.7675, 0.6269], ["O", 0.62, 0.2539, 0.058], ["O", 0.6936, 0.0879, 0.8103], ["La", 0.7668, 0.1982, 0.1915], ["La", 0.8428, 0.7034, 0.948], ["O", 0.3839, 0.0379, 0.3192], ["O", 0.4988, 0.0384, 0.0915], ["La", 0.3276, 0.923, 0.1601], ["La", 0.6856, 0.751, 0.4517], ["La", 0.0031, 0.3285, 0.412], ["La", 0.4454, 0.2205, 0.1862], ["O", 0.0562, 0.0201, 0.014], ["La", 0.964, 0.883, 0.1963], ["O", 0.4986, 0.9258, 0.8219], ["O", 0.1066, 0.1732, 0.5658], ["O", 0.7942, 0.0074, 0.0915], ["La", 0.8523, 0.0521, 0.4563], ["O", 0.0273, 0.6544, 0.595], ["O", 0.1105, 0.3834, 0.0921], ["La", 0.5233, 0.1255, 0.9107], ["O", 0.8575, 0.2697, 0.7863], ["O", 0.787, 0.7543, 0.1511], ["O", 0.5408, 0.8719, 0.5686], ["O", 0.4307, 0.3433, 0.5455], ["O", 0.1499, 0.8219, 0.7715], ["La", 0.1937, 0.607, 0.7124], ["O", 0.6618, 0.7376, 0.8676], ["O", 0.9128, 0.0586, 0.6579], ["La", 0.3967, 0.7241, 0.4804], ["O", 0.1839, 0.247, 0.3484], ["O", 0.6866, 0.1443, 0.5672], ["Sn", 0.1, 0.8663, 0.9273], ["O", 0.2886, 0.6334, 0.3035], ["O", 0.331, 0.5598, 0.0658], ["La", 0.3355, 0.9192, 0.6984], ["O", 0.5835, 0.3108, 0.8042]]}, "run_times": ["r²SCAN and HSE06 on the channel's crystal in our DFT code (4 atoms): 11 s on 16 vCPUs (Intel Xeon).", "melt, quench and vibrations of the glass with PET-MAD, 6 runs (92 atoms): 1,355 to 1,589 s each on 4 vCPUs (AMD EPYC).", "r²SCAN relaxation of the glass in our DFT code, 6 runs (92 atoms): 239 to 1,456 s each on 16 vCPUs (Intel Xeon).", "levels of the glass in our DFT code, once with HSE06 and twice with dielectric-dependent PBE0, 6 runs (92 atoms): 382 to 1,175 s each on 16 vCPUs (Intel Xeon).", "melt and quench of the insulator on the channel with PET-MAD, 10 runs (274 atoms): 1,127 to 1,970 s each on 16 vCPUs (AMD EPYC).", "r²SCAN relaxation of the stack in our DFT code, 10 runs (364 atoms): 390 to 1,751 s each on 16 vCPUs (Intel Xeon)."]}